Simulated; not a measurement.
{"formula": "PtGa2I4Cl4", "space_group": "C2/m", "property": "Bader charges", "method": {"name": "r²SCAN+rVV10, with Bader's analysis of the density", "program": "our DFT code", "known_error": "In our tests on over 100 crystals, our DFT code's and VASP's mean charges of an element differed by 0.01 e in the median, and by about 0.3 e at most, in perchlorates, where our DFT code's match a calculation with all the electrons."}, "notes": ["A Bader charge is not an oxidation state: in a salt it's usually smaller, and in an alloy it also counts how the atoms share the space.", "Our own script averages the atoms' charges, and gives any maximum of the density on a bond between two like atoms of a non-metal or metalloid to those atoms.", "The values leave out spin–orbit coupling.", "The remaining notes are on the crystal's structure and ground state.", "With spin–orbit coupling a gap in r²SCAN+rVV10 is usually too narrow, so it needn't be nearer the real one than the gap without."], "caution": "The crystal's structure or ground state is in some doubt; see the notes after the results.", "values": {"mean_charges_e": {"Pt": 0.03, "Ga": 1.38, "I": -0.11, "Cl": -0.59}, "mean_basin_volumes_Å3": {"Pt": 23.9, "Ga": 13.0, "I": 42.2, "Cl": 34.3}}, "structure": {"cell": {"a": 12.97, "b": 7.784, "c": 7.134, "beta": 91.24}, "sites": [["Pt", "2a", 0, 0, 0], ["Ga", "4i", 0.2142, 0, 0.3507], ["I", "8j", 0.1135, 0.2362, 0.1623], ["Cl", "4i", 0.1723, 0, 0.6419], ["Cl", "4i", 0.378, 0, 0.3174]], "relaxed_in": "r²SCAN+rVV10", "starting_structure": "a calculated one from the Open Quantum Materials Database"}, "ground_state": {"method": "r²SCAN+rVV10", "program": "our DFT code", "energy_above_hull_meV_per_atom": 22, "magnetic_order": "none"}, "notes_on_the_results": {"notes": ["The remaining notes are on the crystal's structure and ground state.", "In our tests on crystals of molecules, so narrow a gap in r²SCAN+rVV10 was typically 25 to 40% narrower than HSE06's."]}, "run_times": {"this_property": ["Our DFT code, r²SCAN+rVV10 single point with Bader charges (11 atoms, 135 k-points): 14 s on 16 vCPUs (Intel Xeon)."]}}